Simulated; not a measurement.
{"formula": "Sc2CoIr", "space_group": "Fm-3m", "property": "relaxed structure and formation energy", "method": {"name": "r²SCAN", "program": "our DFT code", "known_error": "On magnetic metals in our tests, it missed measured formation enthalpies by 0.08 eV per atom and volumes by 2% on average. Its competing phases and elements may have used any of our builds. Put on one zero, their energies agreed within 0.13 meV per atom in nine of ten, but about one magnetic run in fifty ended in another state."}, "notes": ["A learned potential took the relaxation's first steps, and DFT finished it. No distortion of lower symmetry was looked for, except any that an order of spins or orbitals brings, so the crystal may be unstable against one.", "The values with spin–orbit coupling rest on a further run, with no atom moved and the spins started along c. All the others leave it out. In our tests on six compounds, our DFT code and VASP differed by 0.01 eV per atom on average in the coupling's effect on the formation energy.", "The hull is built from a list of measured and predicted phases of these elements, in the same method. Most of those were relaxed by a learned potential and then loosely by DFT, which in a few left the potential's cell as it was.", "In our tests the cohesive energies of 22 transition metals missed by 0.4 eV per atom on average, and a compound carries its elements' errors in proportion.", "The states at the Fermi level are averaged over about 0.1 eV.", "The formation energy is relative to hcp Sc (ferromagnetic in r²SCAN, unlike the real metal; the moments lower that metal by about 40 meV per Sc atom), ferromagnetic fcc Co (lower in r²SCAN than its usual form) and fcc Ir.", "Our list of phases has no other structure of this formula, so none was compared.", "The relaxed crystal is itself among the listed phases, one from the Materials Project.", "r²SCAN puts the magnetic metals Cr, Fe and Co too low in energy beside many of their compounds, so one that has been made can seem unstable, most of all where that element is among its competing phases. In our tests, the formation energies of CoSb, Co₂P, Zr₂Co, HfCo₂, FeGe, FeSi and Cr₃Si lay about 0.1 to 0.2 eV per atom above measured ones, but those of Pt's alloys with Cr or Fe (CrPt₃, FePt, FePt₃ and Fe₃Pt) lay about as far below.", "r²SCAN can give a metal moments that are too large, or that the real one lacks, and can choose the wrong order."], "caution": "Some of these results are doubtful; see the notes after them.", "values": {"formation_energy_eV_per_atom": -0.764, "energy_above_hull_meV_per_atom": 0, "cohesive_energy_eV_per_atom": 5.74, "band_gap_eV": 0.0, "states_at_fermi_level_per_eV_per_atom": 0.27, "unenhanced_sommerfeld_coefficient_mJ_per_K2_per_mol_of_atoms": 0.63, "density_g_per_cm3": 8.77, "volume_Å3_per_atom": 16.15, "magnetic_order": "antiferromagnetic", "kind_of_order_is_decided_in_this_method": true, "net_moment_μB_per_formula_unit": 0.0, "formation_energy_with_spin_orbit_eV_per_atom": -0.753, "band_gap_with_spin_orbit_eV": 0.0, "states_at_fermi_level_with_spin_orbit_per_eV_per_atom": 0.28, "dimensions_of_bonding": 3, "is_polar": false, "nearest_neighbours_Å": {"Sc–Co": 2.76, "Sc–Ir": 2.76}, "neighbours": {"Sc": "4 Co at 2.76 Å, 4 Ir at 2.76 Å and 6 Sc at 3.18 Å", "Co": "8 Sc at 2.76 Å and 6 Ir at 3.18 Å", "Ir": "8 Sc at 2.76 Å and 6 Co at 3.18 Å"}, "lowest_mixture_of_other_formulas": [{"formula": "Sc3Co2Ir", "space_group": "P-3m1", "share_of_atoms": 0.5, "formation_energy_eV_per_atom": -0.603, "structure_is_from": "Alexandria"}, {"formula": "Sc3CoIr2", "space_group": "P-3m1", "share_of_atoms": 0.5, "formation_energy_eV_per_atom": -0.884, "structure_is_by_analogy": true}], "energy_above_that_mixture_meV_per_atom": -20}, "structure": {"cell": {"a": 6.37}, "sites": [["Sc", "8c", 0.25, 0.25, 0.25], ["Co", "4a", 0, 0, 0], ["Ir", "4b", 0.5, 0.5, 0.5]], "relaxed_in": "r²SCAN", "before_relaxation": {"source": "a calculated one from the Open Quantum Materials Database", "space_group": "Fm-3m", "cell": {"a": 6.362}, "sites": [["Sc", "8c", 0.25, 0.25, 0.25], ["Co", "4a", 0, 0, 0], ["Ir", "4b", 0.5, 0.5, 0.5]]}}, "notes_on_the_results": {"notes": ["In its magnetic order, a distortion strains the crystal by up to 0.3%, which is averaged out in the structure that is given.", "Its electrons could fill whole bands, but these overlap the next by at least 1.24 eV."]}, "run_times": {"relaxation_and_ground_state": ["The learned potential PET-OMat, first guess at the structure, which DFT may not use (4 atoms): 12 s on 4 vCPUs (AMD EPYC).", "Our DFT code, r²SCAN single point, 8 runs: from 5 s (4 atoms, 5×5×5 k-mesh, spin-polarised) to 31 s (8 atoms, 640 k-points, spin-polarised) on 4 vCPUs (AMD EPYC), summing to 1.9 min.", "Our DFT code, r²SCAN relaxation (4 atoms, 9×9×9 k-mesh, spin-polarised, 5 steps): 12 s on 4 vCPUs (AMD EPYC).", "Our DFT code, r²SCAN relaxation, 2 runs (spin-polarised, 4 steps): 9 s (4 atoms, 15×15×15 k-mesh) and 13 s (8 atoms, 640 k-points) on 16 vCPUs (AMD EPYC).", "Our DFT code, r²SCAN single point with band energies (8 atoms, 640 k-points, bands at 186 k-points, spin-polarised): 15 s on 16 vCPUs (AMD EPYC).", "Our DFT code, r²SCAN single point with density of states (8 atoms, 245 k-points, 1,960-point k-mesh for the density of states, spin-polarised): 7 s on 16 vCPUs (AMD EPYC).", "Our DFT code, r²SCAN+SOC single point with density of states (8 atoms, 245 k-points, 1,960-point k-mesh for the density of states): 30 s on 16 vCPUs (AMD EPYC).", "Together these used 29 vCPU-minutes."]}}